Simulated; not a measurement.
{"formula": "Ba3ZnSi3", "space_group": "Imm2", "property": "optical response and colour of a metal", "method": {"name": "r²SCAN", "program": "dft", "known_error": "In our tests on 21 metals, its reflectance near 633 nm missed the measured one by 4 percentage points in the median, but by 19 to 28 in copper, TiN and AuAl₂, and in an earlier test by 38 in VN."}, "notes": ["The spectrum is that of independent particles, without local fields or spin–orbit coupling. The free electrons' damping isn't calculated, but taken as 0.1 eV. The transitions between bands are smeared by 0.1 eV, and their lifetimes, which would smooth peaks and dips, are left out.", "A reflectance is a flat surface's at normal incidence, and the colour is that of its mirror reflection in daylight. They and ε are means over polarisations. The film is free-standing and has that mean ε, and the sunlight is AM1.5G. The sphere is far smaller than the wavelength, and a value for a range is a mean over photon energy. The dip is the lowest clear local minimum from 390 to 750 nm, and its place is only rough.", "The lowest plasmon is taken as the first energy at which ε₁ rises through zero with an ε₂ under 2, or under 5 if that zero is sharp. The strongest peak of energy loss can lie far higher. Over 8 eV ε₁ often grazes zero, so the plasmon can be many eV wide, and another zero could have counted. Its energy hasn't been tested against measurement."], "structure": {"cell": {"a": 4.231, "b": 5.012, "c": 19.593}, "sites": [["Ba", "2a", 0, 0, 0], ["Ba", "2a", 0, 0, 0.3655], ["Ba", "2b", 0, 0.5, 0.6774], ["Zn", "2b", 0, 0.5, 0.2446], ["Si", "2a", 0, 0, 0.5496], ["Si", "2a", 0, 0, 0.8094], ["Si", "2b", 0, 0.5, 0.1184]], "relaxed_in": "r²SCAN", "starting_structure": "a calculated one from the Alexandria database"}, "values": {"unscreened_plasma_energy_of_free_electrons_eV": 1.64, "least_unscreened_plasma_energy_over_polarisations_eV": 0.34, "polarisation_of_plasmon_and_onset": "along a", "lowest_plasmon_eV": 10.61, "interband_onset_eV": 0.34, "reflectance_percent": {"450 nm": 40, "550 nm": 39, "633 nm": 37, "650 nm": 38}, "permittivity_at_633_nm": {"ε1": 6.6, "ε2": 11}, "dip_in_reflectance": {"wavelength_nm": 620, "reflectance_percent": 37}, "interband_ε2": {"0.5 eV": 8.3, "0.75 eV": 13, "1 eV": 16, "1.25 eV": 14, "1.5 eV": 16, "2 eV": 11, "3 eV": 12, "5 eV": 7.4}, "colour_CIELAB": {"L*": 69, "a*": -1, "b*": -2, "C*": 2}, "sunlight_absorbed_by_an_opaque_piece_percent": 58, "daylight_through_a_10_nm_film_percent": 35, "width_of_hyperbolic_range_eV": 0.05, "absorption_of_a_small_sphere_in_water_um2_per_um3": {"400 to 700 nm": 13, "700 to 1350 nm": 5.3}, "mean_interband_ε2_from_800_to_2500_nm": 14}, "ground_state": {"method": "r²SCAN", "program": "dft", "energy_above_hull_meV_per_atom": 12, "magnetic_order": "none"}, "notes_on_the_results": {"notes": ["The free electrons' plasma energy is 1.64 eV (2.5 along a, 1.4 along b and 0.3 along c). The plasmon is given for light polarised along a, where the crystal conducts best. That polarisation's ε₁ first rises through zero at 0.41 eV, but with an ε₂ of 12 that is too damped to count as a plasmon. The lowest zero that is sharp, or has little loss, is the plasmon at 10.61 eV.", "Up to 8 eV, the mean ε₂ of the transitions between bands has local peaks of 16 at 1.1 eV and 13 at 3.1 eV. For light polarised along a, the ε₂ of the transitions between bands first reaches 1 at 0.34 eV. A clear window, in which it stays under 1 just above the plasmon, is looked for only where the plasmon lies under 5 eV.", "At 633 nm, depending on the polarisation, it reflects 41% along a, 32% along b and 38% along c, a contrast of 9 points.", "The absorption of a small sphere of it in water has no strong, clear peak between 0.5 and 5 eV, but rises to 73 μm² per μm³ by 5 eV. The sphere's plasmon needs ε₁ near −3.5 and a small ε₂.", "From 0.3 eV, the lowest energy that is looked at, to 0.35 eV the crystal is hyperbolic: ε₁ is negative for one polarisation and positive for another, and in both larger in size than ε₂. The loss matters least at 0.30 eV, where ε is −31 + 21i along a, 1.5 + 6.9i along b and 23 + 0.72i along c. Its upper end is set by the negative ε₁, and just beyond it ε is −12 + 13i along a."]}, "run_times": {"this_property": ["r²SCAN single point with independent-particle optics (7 atoms, 320 k-points, 72 empty bands, k·p interpolation between the k-points): 21 min on 4 vCPUs (AMD EPYC)."]}}